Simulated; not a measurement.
{"material": "amorphous Sn₀.₇Nb₀.₃O₂.₁₅ on InP", "family": "amorphous insulators on silicon, germanium and other cubic channels", "design": {"channel": "InP", "host": "Sn", "guest": "Nb", "share": 0.3, "nitrogen": 0}, "what": "one periodic stack of amorphous Sn₀.₇Nb₀.₃O₂.₁₅ and InP(001), with two interfaces", "formula": "In48Nb14Sn33O113P40", "method": "A stack is periodic, with two abrupt interfaces on InP(001), and has no native oxide, interlayer, hydrogen or fixed charge. Both of the channel's faces end in In. The insulator has just enough extra anions to take the electrons of the faces' cut bonds. The insulator was melted and quenched between the faces by the learned potential PET-MAD, with every mass set to 25 u, under restraints that keep the channel whole, its back bonds free of anions, the anions apart and the film unpolarised. Then r²SCAN relaxed it for up to about eight steps at one k-point, with the channel's inner planes held, and lined up the two sides by the potentials at their atoms. The insulator's edges are medians over 6 cells of the glass alone, which PET-MAD quenched and r²SCAN relaxed. They are from PBE0 with 1/ε∞ of exact exchange, in one snapshot of PET-MAD's zero-point and 300 K vibrations. The channel's edges are HSE06's at r²SCAN's lattice, with the valence edge raised as spin–orbit coupling raises r²SCAN's. The code is our DFT code, but for the channel's lattice and spin–orbit shift and the glass's ε∞, which are VASP's.", "check_against_measurements": {"summary": "This method failed its check, against internal photoemission from one group on 12 channels and photoemission from seven groups on silicon. Between channels, a change in the insulator's conduction edge over the channel's valence edge was 0.68 eV off (root mean square), where 0.5 was allowed and predicting no change gives 0.70. A change of insulator was 0.69 eV off for electrons, against 0.64, and 0.87 for holes, against 0.92. Without silica, both were about twice as far off as predicting no change. Against internal photoemission, the conduction edges of insulators other than silica lay 0.5 eV too low on silicon, on average, and 0.5 eV too high on germanium. Barriers for holes were 0.7 eV too high on average, and Al₂O₃'s and HfO₂'s on silicon 0.9 to 2.3 eV too high. Nine of the alloy channels weren't compared, SiGe among them. The channel's gap, which the barrier for electrons subtracts, is unchecked, as are the density, the permittivity and the bonds.", "properties": {}}, "caveats": ["The potential feels no long-range field, and it sets where the ions near the interface end up, and so the interface's dipole. Melting eight pairs again in r²SCAN moved their mean barriers by up to 0.7 eV, and the standard errors leave that out.", "A stack has a gap if r²SCAN gives it over 0.3 eV at its one k-point. The others are averaged in, and the mean is unsound if they are the majority.", "By our own rule, a cell is partly crystallised if its cations' strongest Bragg peak is over half a perfect crystal's. Glassy ones have 0.15 to 0.4 of it, and some lie between.", "The hybrid's gaps of these glasses can miss those of real films by about 2 eV either way. Silica's is 9.9 eV against a measured 8.9 (Afanas'ev and Stesmans, 2000)."], "this_stack": {"electron_barrier_ev": 0.061, "hole_barrier_ev": 2.89, "r2scan_gap_at_one_k_point_ev": 0.787}, "mean_of_all_stacks": {"electron_barrier_ev": 0.341, "hole_barrier_ev": 2.61, "percent_with_a_gap": 80.0}, "partly_crystallised": false, "strongest_bragg_peak_of_the_cations": 0.188, "mean_atom_of_the_channel_faces": {"bonds_to_insulator_anions": 2.75, "bonds_to_insulator_cations": 0.0, "bonds_along_the_face": 0.0, "share_with_under_four_bonds": 0.0}, "largest_force_left_ev_angstrom": 0.079, "quench_ps": 13.8, "structure_from_learned_potential": {"lattice_angstrom": [[11.81, 0.0, 0.0], [0.0, 11.81, 0.0], [0.0, 0.0, 33.638]], "sites_fractional": [["In", 0.0127, 0.0254, 0.4396], ["In", 0.2687, 0.2262, 0.4408], ["In", 0.9969, 0.4831, 0.4361], ["In", 0.2799, 0.7769, 0.4383], ["In", 0.5142, 0.0065, 0.4581], ["In", 0.7645, 0.2307, 0.4533], ["In", 0.508, 0.5049, 0.427], ["In", 0.7664, 0.7612, 0.4283], ["P", 0.1426, 0.3698, 0.3981], ["P", 0.389, 0.1092, 0.3933], ["P", 0.1331, 0.8841, 0.3983], ["P", 0.3748, 0.6346, 0.3916], ["P", 0.6362, 0.3566, 0.3991], ["P", 0.8794, 0.1382, 0.3954], ["P", 0.6184, 0.8859, 0.3976], ["P", 0.8859, 0.6196, 0.3927], ["In", 0.0063, 0.2571, 0.3521], ["In", 0.2539, 0.0028, 0.3504], ["In", 0.0085, 0.7565, 0.352], ["In", 0.2507, 0.5013, 0.3512], ["In", 0.5016, 0.2474, 0.3521], ["In", 0.752, 0.0057, 0.3541], ["In", 0.5066, 0.7588, 0.3509], ["In", 0.7483, 0.4932, 0.3525], ["P", 0.125, 0.125, 0.3072], ["P", 0.375, 0.375, 0.3072], ["P", 0.125, 0.625, 0.3072], ["P", 0.375, 0.875, 0.3072], ["P", 0.625, 0.125, 0.3072], ["P", 0.875, 0.375, 0.3072], ["P", 0.625, 0.625, 0.3072], ["P", 0.875, 0.875, 0.3072], ["In", 0.0, 0.0, 0.2633], ["In", 0.25, 0.25, 0.2633], ["In", 0.0, 0.5, 0.2633], ["In", 0.25, 0.75, 0.2633], ["In", 0.5, 0.0, 0.2633], ["In", 0.75, 0.25, 0.2633], ["In", 0.5, 0.5, 0.2633], ["In", 0.75, 0.75, 0.2633], ["P", 0.125, 0.375, 0.2194], ["P", 0.375, 0.125, 0.2194], ["P", 0.125, 0.875, 0.2194], ["P", 0.375, 0.625, 0.2194], ["P", 0.625, 0.375, 0.2194], ["P", 0.875, 0.125, 0.2194], ["P", 0.625, 0.875, 0.2194], ["P", 0.875, 0.625, 0.2194], ["In", 0.0, 0.25, 0.1755], ["In", 0.25, 0.0, 0.1755], ["In", 0.0, 0.75, 0.1755], ["In", 0.25, 0.5, 0.1755], ["In", 0.5, 0.25, 0.1755], ["In", 0.75, 0.0, 0.1755], ["In", 0.5, 0.75, 0.1755], ["In", 0.75, 0.5, 0.1755], ["P", 0.125, 0.125, 0.1317], ["P", 0.375, 0.375, 0.1317], ["P", 0.125, 0.625, 0.1317], ["P", 0.375, 0.875, 0.1317], ["P", 0.625, 0.125, 0.1317], ["P", 0.875, 0.375, 0.1317], ["P", 0.625, 0.625, 0.1317], ["P", 0.875, 0.875, 0.1317], ["In", 0.9902, 0.0075, 0.0865], ["In", 0.2544, 0.2483, 0.0866], ["In", 0.995, 0.5069, 0.0869], ["In", 0.249, 0.7519, 0.0879], ["In", 0.495, 0.0058, 0.0859], ["In", 0.7532, 0.2454, 0.0871], ["In", 0.4958, 0.5052, 0.0861], ["In", 0.7449, 0.7536, 0.0851], ["P", 0.134, 0.3863, 0.0461], ["P", 0.3704, 0.1246, 0.037], ["P", 0.109, 0.8677, 0.0477], ["P", 0.3895, 0.6516, 0.0431], ["P", 0.6122, 0.361, 0.047], ["P", 0.8752, 0.1318, 0.0402], ["P", 0.6229, 0.8891, 0.0414], ["P", 0.8714, 0.6307, 0.0391], ["In", 0.0237, 0.2643, 0.9987], ["In", 0.224, 0.9906, 0.0017], ["In", 0.9929, 0.7671, 0.9903], ["In", 0.2445, 0.5385, 0.0079], ["In", 0.508, 0.2394, 0.989], ["In", 0.7289, 0.0141, 0.9891], ["In", 0.4942, 0.807, 0.9869], ["In", 0.7613, 0.4683, 0.0094], ["O", 0.5889, 0.1849, 0.6752], ["O", 0.3955, 0.2126, 0.9326], ["O", 0.8239, 0.6563, 0.7057], ["Sn", 0.691, 0.6051, 0.742], ["O", 0.5909, 0.9991, 0.612], ["Sn", 0.8032, 0.949, 0.4966], ["O", 0.6499, 0.2982, 0.8924], ["O", 0.2023, 0.6318, 0.7469], ["O", 0.3394, 0.8837, 0.9688], ["Nb", 0.4692, 0.1035, 0.7102], ["Sn", 0.3771, 0.1333, 0.5316], ["O", 0.4406, 0.858, 0.7788], ["O", 0.9549, 0.947, 0.8921], ["Nb", 0.8793, 0.7388, 0.657], ["O", 0.7396, 0.5016, 0.5218], ["Sn", 0.8828, 0.0858, 0.8599], ["O", 0.1871, 0.273, 0.7849], ["O", 0.3721, 0.4042, 0.5827], ["O", 0.2234, 0.6936, 0.6587], ["O", 0.375, 0.4098, 0.4593], ["O", 0.623, 0.4747, 0.5963], ["O", 0.7414, 0.8085, 0.885], ["O", 0.1677, 0.105, 0.6674], ["O", 0.8801, 0.9124, 0.9752], ["O", 0.4426, 0.4349, 0.8962], ["O", 0.3304, 0.1361, 0.8261], ["O", 0.948, 0.0482, 0.5018], ["O", 0.2445, 0.2844, 0.8813], ["O", 0.2024, 0.4521, 0.6286], ["Sn", 0.3818, 0.8221, 0.8312], ["Sn", 0.5363, 0.5119, 0.9394], ["O", 0.2316, 0.0556, 0.5448], ["O", 0.6995, 0.4455, 0.8221], ["Sn", 0.1215, 0.6258, 0.5302], ["O", 0.1108, 0.8006, 0.7702], ["Sn", 0.0978, 0.8537, 0.5827], ["Sn", 0.3584, 0.2462, 0.7812], ["O", 0.2389, 0.6922, 0.4915], ["O", 0.4252, 0.8449, 0.5764], ["O", 0.4164, 0.6584, 0.7393], ["O", 0.8148, 0.4825, 0.7514], ["O", 0.2441, 0.7202, 0.5709], ["Sn", 0.2539, 0.8683, 0.9161], ["O", 0.0051, 0.531, 0.498], ["O", 0.1765, 0.2369, 0.5965], ["Sn", 0.7962, 0.483, 0.6267], ["O", 0.9737, 0.7022, 0.9281], ["O", 0.0406, 0.7626, 0.8394], ["O", 0.8602, 0.1313, 0.9278], ["O", 0.2294, 0.9051, 0.6178], ["O", 0.0909, 0.1077, 0.978], ["O", 0.6029, 0.2389, 0.5894], ["Sn", 0.0785, 0.1281, 0.5297], ["O", 0.4361, 0.4025, 0.9741], ["O", 0.7745, 0.273, 0.5157], ["Nb", 0.1193, 0.6616, 0.8021], ["O", 0.2156, 0.716, 0.8979], ["Sn", 0.2203, 0.0785, 0.6128], ["Nb", 0.5321, 0.137, 0.6232], ["O", 0.9315, 0.9789, 0.8173], ["O", 0.1179, 0.0448, 0.7678], ["O", 0.9509, 0.5003, 0.6547], ["O", 0.4076, 0.8663, 0.8885], ["Sn", 0.1203, 0.6015, 0.924], ["O", 0.0603, 0.4098, 0.7276], ["O", 0.0772, 0.8834, 0.6989], ["O", 0.0807, 0.4865, 0.883], ["O", 0.4413, 0.5802, 0.519], ["Sn", 0.3087, 0.3622, 0.9312], ["O", 0.8254, 0.8718, 0.6553], ["Sn", 0.9086, 0.3937, 0.521], ["Nb", 0.6873, 0.6761, 0.8496], ["O", 0.406, 0.1498, 0.4746], ["O", 0.4875, 0.3894, 0.6643], ["O", 0.1148, 0.8953, 0.9524], ["O", 0.0679, 0.5264, 0.578], ["O", 0.8847, 0.3391, 0.9006], ["O", 0.6133, 0.5653, 0.8827], ["Sn", 0.09, 0.9328, 0.8098], ["O", 0.2911, 0.6852, 0.8149], ["O", 0.0586, 0.0227, 0.5832], ["Sn", 0.593, 0.914, 0.8915], ["O", 0.0289, 0.1705, 0.869], ["O", 0.7884, 0.6515, 0.6215], ["O", 0.1268, 0.3266, 0.9476], ["Nb", 0.774, 0.2868, 0.9345], ["O", 0.2309, 0.9067, 0.8414], ["O", 0.6214, 0.6224, 0.4511], ["Sn", 0.5829, 0.9093, 0.5612], ["O", 0.5369, 0.9724, 0.723], ["O", 0.6836, 0.6738, 0.7953], ["O", 0.4299, 0.6188, 0.6216], ["Sn", 0.5537, 0.4281, 0.8498], ["Sn", 0.9137, 0.7819, 0.881], ["O", 0.712, 0.0316, 0.869], ["Nb", 0.4762, 0.8092, 0.7248], ["Nb", 0.3552, 0.5583, 0.7769], ["Nb", 0.0941, 0.3936, 0.7814], ["O", 0.1088, 0.6302, 0.983], ["O", 0.4985, 0.0722, 0.8768], ["O", 0.2928, 0.2869, 0.5276], ["O", 0.7778, 0.2005, 0.8276], ["Nb", 0.3383, 0.1405, 0.8816], ["O", 0.6177, 0.7476, 0.7217], ["O", 0.7439, 0.9386, 0.5507], ["O", 0.5768, 0.4891, 0.7344], ["O", 0.466, 0.5373, 0.8151], ["O", 0.2448, 0.0399, 0.9051], ["O", 0.5284, 0.3586, 0.5208], ["O", 0.8782, 0.9027, 0.4457], ["Nb", 0.4733, 0.4713, 0.619], ["O", 0.5631, 0.7987, 0.8474], ["O", 0.8332, 0.3876, 0.5791], ["O", 0.1334, 0.1376, 0.4707], ["O", 0.7686, 0.768, 0.491], ["O", 0.2642, 0.5189, 0.9451], ["O", 0.5065, 0.0186, 0.5248], ["O", 0.047, 0.2998, 0.5396], ["Sn", 0.346, 0.7703, 0.6244], ["O", 0.0175, 0.7424, 0.6199], ["Nb", 0.1919, 0.3834, 0.5781], ["Sn", 0.6712, 0.3581, 0.5525], ["O", 0.3502, 0.4086, 0.7602], ["Sn", 0.7931, 0.3434, 0.7901], ["O", 0.6656, 0.178, 0.9668], ["O", 0.9589, 0.3487, 0.8051], ["O", 0.8412, 0.6478, 0.8543], ["Sn", 0.6232, 0.1717, 0.8539], ["O", 0.3253, 0.1152, 0.7377], ["O", 0.5437, 0.6657, 0.9565], ["O", 0.7247, 0.2652, 0.745], ["O", 0.5071, 0.2754, 0.8258], ["O", 0.8625, 0.3382, 0.9802], ["O", 0.3891, 0.1344, 0.5915], ["O", 0.5656, 0.7548, 0.5339], ["O", 0.4453, 0.8129, 0.6689], ["O", 0.6022, 0.9242, 0.9499], ["O", 0.4958, 0.2411, 0.7416], ["Sn", 0.184, 0.0192, 0.7164], ["Sn", 0.0965, 0.5857, 0.6358], ["O", 0.6922, 0.0627, 0.4697], ["O", 0.1934, 0.5042, 0.8069], ["O", 0.2299, 0.4859, 0.531], ["Nb", 0.3857, 0.4259, 0.514], ["Sn", 0.9865, 0.0136, 0.946], ["O", 0.0347, 0.6622, 0.691], ["Sn", 0.381, 0.7432, 0.5266], ["Sn", 0.0577, 0.321, 0.8928], ["Nb", 0.1707, 0.7623, 0.7122], ["O", 0.7343, 0.4075, 0.672], ["O", 0.0054, 0.5782, 0.778], ["O", 0.8989, 0.3582, 0.4618], ["O", 0.0412, 0.7766, 0.5351], ["Sn", 0.6636, 0.6436, 0.5069], ["O", 0.6842, 0.4337, 0.9529], ["O", 0.4002, 0.8486, 0.4773], ["O", 0.2881, 0.8726, 0.7174], ["Sn", 0.9465, 0.5336, 0.7186], ["Sn", 0.6162, 0.3432, 0.7086], ["O", 0.4037, 0.084, 0.6601]]}, "structure_after_r2scan": {"lattice_angstrom": [[11.81, 0.0, 0.0], [0.0, 11.81, 0.0], [0.0, 0.0, 33.638]], "sites_fractional": [["In", 0.009, 0.0201, 0.4385], ["In", 0.2644, 0.2203, 0.4399], ["In", 0.9926, 0.4786, 0.4365], ["In", 0.2751, 0.77, 0.4389], ["In", 0.5086, 0.0068, 0.4573], ["In", 0.759, 0.2281, 0.4519], ["In", 0.5038, 0.5003, 0.4272], ["In", 0.7648, 0.7581, 0.4277], ["P", 0.1405, 0.3672, 0.3991], ["P", 0.3881, 0.1051, 0.3935], ["P", 0.1312, 0.8795, 0.3986], ["P", 0.372, 0.6311, 0.3921], ["P", 0.6335, 0.3537, 0.3996], ["P", 0.8769, 0.1354, 0.3953], ["P", 0.6153, 0.8832, 0.3985], ["P", 0.8844, 0.6161, 0.3929], ["In", 0.0045, 0.2555, 0.352], ["In", 0.2512, 0.9993, 0.3503], ["In", 0.0063, 0.7537, 0.3516], ["In", 0.248, 0.4984, 0.351], ["In", 0.4995, 0.2456, 0.3518], ["In", 0.7494, 0.0027, 0.3538], ["In", 0.5041, 0.7564, 0.3509], ["In", 0.7459, 0.4911, 0.3522], ["P", 0.125, 0.125, 0.3072], ["P", 0.375, 0.375, 0.3072], ["P", 0.125, 0.625, 0.3072], ["P", 0.375, 0.875, 0.3072], ["P", 0.625, 0.125, 0.3072], ["P", 0.875, 0.375, 0.3072], ["P", 0.625, 0.625, 0.3072], ["P", 0.875, 0.875, 0.3072], ["In", 0.0, 0.0, 0.2633], ["In", 0.25, 0.25, 0.2633], ["In", 0.0, 0.5, 0.2633], ["In", 0.25, 0.75, 0.2633], ["In", 0.5, 0.0, 0.2633], ["In", 0.75, 0.25, 0.2633], ["In", 0.5, 0.5, 0.2633], ["In", 0.75, 0.75, 0.2633], ["P", 0.125, 0.375, 0.2194], ["P", 0.375, 0.125, 0.2194], ["P", 0.125, 0.875, 0.2194], ["P", 0.375, 0.625, 0.2194], ["P", 0.625, 0.375, 0.2194], ["P", 0.875, 0.125, 0.2194], ["P", 0.625, 0.875, 0.2194], ["P", 0.875, 0.625, 0.2194], ["In", 0.0, 0.25, 0.1755], ["In", 0.25, 0.0, 0.1755], ["In", 0.0, 0.75, 0.1755], ["In", 0.25, 0.5, 0.1755], ["In", 0.5, 0.25, 0.1755], ["In", 0.75, 0.0, 0.1755], ["In", 0.5, 0.75, 0.1755], ["In", 0.75, 0.5, 0.1755], ["P", 0.125, 0.125, 0.1317], ["P", 0.375, 0.375, 0.1317], ["P", 0.125, 0.625, 0.1317], ["P", 0.375, 0.875, 0.1317], ["P", 0.625, 0.125, 0.1317], ["P", 0.875, 0.375, 0.1317], ["P", 0.625, 0.625, 0.1317], ["P", 0.875, 0.875, 0.1317], ["In", 0.9898, 0.0073, 0.0868], ["In", 0.2538, 0.2484, 0.0869], ["In", 0.9954, 0.5059, 0.0869], ["In", 0.2497, 0.7507, 0.088], ["In", 0.4949, 0.0051, 0.0861], ["In", 0.7525, 0.2457, 0.0873], ["In", 0.4951, 0.5055, 0.0868], ["In", 0.7455, 0.7529, 0.0857], ["P", 0.1328, 0.3842, 0.0456], ["P", 0.3685, 0.1229, 0.0369], ["P", 0.1063, 0.8644, 0.0485], ["P", 0.3895, 0.6499, 0.0426], ["P", 0.6094, 0.3599, 0.0473], ["P", 0.8722, 0.1292, 0.04], ["P", 0.6232, 0.8869, 0.0417], ["P", 0.8689, 0.628, 0.0391], ["In", 0.0195, 0.2584, 1.0], ["In", 0.2208, 0.9882, 0.0033], ["In", 0.9909, 0.7619, 0.992], ["In", 0.2448, 0.5343, 0.008], ["In", 0.5066, 0.2376, 0.9908], ["In", 0.7279, 0.0099, 0.9894], ["In", 0.4939, 0.8005, 0.9886], ["In", 0.7566, 0.467, 0.0095], ["O", 0.5869, 0.1759, 0.6759], ["O", 0.3904, 0.2059, 0.9309], ["O", 0.8193, 0.6495, 0.7071], ["Sn", 0.6859, 0.5955, 0.7426], ["O", 0.589, 0.99, 0.6116], ["Sn", 0.7976, 0.9471, 0.4955], ["O", 0.6438, 0.2925, 0.8931], ["O", 0.1958, 0.6223, 0.7476], ["O", 0.3372, 0.8768, 0.9713], ["Nb", 0.4696, 0.0918, 0.7108], ["Sn", 0.3749, 0.1317, 0.5328], ["O", 0.4369, 0.845, 0.7793], ["O", 0.9474, 0.9384, 0.8927], ["Nb", 0.8733, 0.7293, 0.6575], ["O", 0.7349, 0.4963, 0.5234], ["Sn", 0.8782, 0.0794, 0.8613], ["O", 0.1797, 0.2617, 0.7817], ["O", 0.3633, 0.4019, 0.5856], ["O", 0.2193, 0.685, 0.6588], ["O", 0.3709, 0.4051, 0.4601], ["O", 0.6184, 0.4656, 0.5975], ["O", 0.7372, 0.8, 0.8845], ["O", 0.1702, 0.0968, 0.6663], ["O", 0.8782, 0.9074, 0.9765], ["O", 0.4361, 0.43, 0.8959], ["O", 0.3251, 0.1331, 0.8252], ["O", 0.9416, 0.0444, 0.502], ["O", 0.2381, 0.2785, 0.8807], ["O", 0.1938, 0.4439, 0.6308], ["Sn", 0.3721, 0.8142, 0.8313], ["Sn", 0.5314, 0.5062, 0.9389], ["O", 0.2276, 0.0548, 0.5451], ["O", 0.6932, 0.4396, 0.8218], ["Sn", 0.1153, 0.6174, 0.5301], ["O", 0.1007, 0.7902, 0.7693], ["Sn", 0.0932, 0.8441, 0.583], ["Sn", 0.3514, 0.2369, 0.7797], ["O", 0.2323, 0.6853, 0.4923], ["O", 0.4201, 0.8371, 0.5764], ["O", 0.4079, 0.649, 0.7392], ["O", 0.8099, 0.474, 0.7522], ["O", 0.2389, 0.7124, 0.572], ["Sn", 0.2527, 0.8596, 0.9196], ["O", 0.9966, 0.5251, 0.4993], ["O", 0.1673, 0.232, 0.5982], ["Sn", 0.7887, 0.4755, 0.6266], ["O", 0.9685, 0.6941, 0.9289], ["O", 0.0339, 0.7564, 0.8387], ["O", 0.8543, 0.1226, 0.9281], ["O", 0.2245, 0.8983, 0.6177], ["O", 0.0865, 0.1015, 0.9789], ["O", 0.6, 0.2308, 0.5906], ["Sn", 0.0729, 0.1229, 0.5283], ["O", 0.4311, 0.3964, 0.9735], ["O", 0.7676, 0.2672, 0.5157], ["Nb", 0.111, 0.6525, 0.8022], ["O", 0.2077, 0.7124, 0.8986], ["Sn", 0.2133, 0.0714, 0.6106], ["Nb", 0.5299, 0.1269, 0.6238], ["O", 0.9275, 0.9779, 0.8171], ["O", 0.1079, 0.0367, 0.7646], ["O", 0.9431, 0.4955, 0.6548], ["O", 0.3997, 0.8537, 0.8885], ["Sn", 0.1155, 0.5953, 0.9249], ["O", 0.0519, 0.4011, 0.7262], ["O", 0.0752, 0.8742, 0.6976], ["O", 0.0733, 0.4807, 0.8841], ["O", 0.4293, 0.5732, 0.5216], ["Sn", 0.304, 0.3556, 0.9305], ["O", 0.8208, 0.8623, 0.6568], ["Sn", 0.9016, 0.3865, 0.5209], ["Nb", 0.6825, 0.6689, 0.8491], ["O", 0.4001, 0.1497, 0.4761], ["O", 0.4835, 0.3824, 0.6654], ["O", 0.111, 0.8895, 0.9529], ["O", 0.0653, 0.5206, 0.579], ["O", 0.8815, 0.3295, 0.901], ["O", 0.6078, 0.5589, 0.8824], ["Sn", 0.0826, 0.9267, 0.8076], ["O", 0.2828, 0.6754, 0.8155], ["O", 0.0548, 0.013, 0.5826], ["Sn", 0.5896, 0.9062, 0.8915], ["O", 0.0249, 0.1625, 0.8698], ["O", 0.7797, 0.6439, 0.6224], ["O", 0.1237, 0.3184, 0.9478], ["Nb", 0.7694, 0.2826, 0.9357], ["O", 0.2264, 0.9048, 0.8365], ["O", 0.6164, 0.6165, 0.4522], ["Sn", 0.5778, 0.9021, 0.5603], ["O", 0.5358, 0.961, 0.7251], ["O", 0.6816, 0.6707, 0.7945], ["O", 0.4283, 0.6136, 0.6236], ["Sn", 0.5482, 0.4206, 0.8501], ["Sn", 0.9096, 0.7731, 0.8818], ["O", 0.7075, 0.0247, 0.8694], ["Nb", 0.4707, 0.799, 0.725], ["Nb", 0.347, 0.5497, 0.7772], ["Nb", 0.0883, 0.3841, 0.7798], ["O", 0.1081, 0.6266, 0.9836], ["O", 0.493, 0.0629, 0.8762], ["O", 0.2876, 0.2835, 0.5311], ["O", 0.7728, 0.1948, 0.8285], ["Nb", 0.3331, 0.1332, 0.8812], ["O", 0.6095, 0.7326, 0.72], ["O", 0.7379, 0.9329, 0.5496], ["O", 0.5722, 0.4785, 0.7361], ["O", 0.4578, 0.5285, 0.8153], ["O", 0.2434, 0.0293, 0.9045], ["O", 0.5199, 0.3506, 0.5232], ["O", 0.875, 0.8989, 0.4457], ["Nb", 0.4688, 0.4656, 0.6204], ["O", 0.5589, 0.7913, 0.8478], ["O", 0.8278, 0.3799, 0.5796], ["O", 0.1306, 0.1302, 0.4708], ["O", 0.7671, 0.7644, 0.4908], ["O", 0.2597, 0.5125, 0.9445], ["O", 0.5005, 0.0134, 0.5252], ["O", 0.0387, 0.2914, 0.5395], ["Sn", 0.3411, 0.7634, 0.6244], ["O", 0.012, 0.7345, 0.6206], ["Nb", 0.1878, 0.3772, 0.5795], ["Sn", 0.6652, 0.3503, 0.5528], ["O", 0.3427, 0.3993, 0.7606], ["Sn", 0.7881, 0.3355, 0.7908], ["O", 0.6632, 0.1742, 0.9673], ["O", 0.9549, 0.3396, 0.8047], ["O", 0.8359, 0.6397, 0.855], ["Sn", 0.6186, 0.165, 0.8551], ["O", 0.3234, 0.1034, 0.7375], ["O", 0.5391, 0.6586, 0.957], ["O", 0.7197, 0.257, 0.7458], ["O", 0.5036, 0.2676, 0.8267], ["O", 0.857, 0.3359, 0.9805], ["O", 0.3845, 0.129, 0.5931], ["O", 0.5624, 0.7449, 0.5349], ["O", 0.4381, 0.8081, 0.6694], ["O", 0.5981, 0.9173, 0.9494], ["O", 0.4906, 0.2324, 0.742], ["Sn", 0.1816, 0.0096, 0.7148], ["Sn", 0.091, 0.5785, 0.6364], ["O", 0.686, 0.0604, 0.4699], ["O", 0.1851, 0.4939, 0.807], ["O", 0.2204, 0.4766, 0.5312], ["Nb", 0.3782, 0.4206, 0.5144], ["Sn", 0.9831, 0.0072, 0.9464], ["O", 0.0305, 0.6529, 0.6919], ["Sn", 0.3751, 0.7364, 0.5267], ["Sn", 0.0539, 0.3139, 0.8932], ["Nb", 0.166, 0.7524, 0.7125], ["O", 0.7308, 0.4056, 0.6739], ["O", 0.9989, 0.5689, 0.7774], ["O", 0.8941, 0.3533, 0.4621], ["O", 0.0348, 0.7672, 0.536], ["Sn", 0.6653, 0.64, 0.5067], ["O", 0.6787, 0.4291, 0.9528], ["O", 0.394, 0.8415, 0.4788], ["O", 0.2834, 0.8622, 0.7185], ["Sn", 0.939, 0.5247, 0.7184], ["Sn", 0.6116, 0.3348, 0.709], ["O", 0.4072, 0.0677, 0.6612]]}, "definitions": "The barrier for holes is the channel's valence edge less the insulator's, and that for electrons is the insulator's conduction edge less the channel's. By our own rule, the glass's valence edge passes over one filled level for every 20 anions, which in oxides usually puts it 0.2 to 0.7 eV under the highest, and with nitrogen can put it further. Its conduction edge passes over up to as many empty levels that are spread over fewer than ten atoms.", "run_times": ["r²SCAN and HSE06 on the channel's crystal in our DFT code (8 atoms): 28 s on 16 vCPUs (AMD EPYC).", "melt, quench and vibrations of the glass with PET-MAD, 6 runs (104 atoms): 2,108 to 2,240 s each on 4 vCPUs (AMD EPYC).", "r²SCAN relaxation of the glass in our DFT code, 6 runs (104 atoms): 143 to 1,644 s each on 16 vCPUs (AMD EPYC, Intel Xeon).", "levels of the glass in our DFT code, once with HSE06 and twice with dielectric-dependent PBE0, 6 runs (104 atoms): 312 to 938 s each on 16 vCPUs (AMD EPYC, Intel Xeon).", "melt and quench of the insulator on the channel with PET-MAD, 10 runs (248 atoms): 744 to 1,378 s each on 16 vCPUs (AMD EPYC, Intel Xeon).", "r²SCAN relaxation of the stack in our DFT code, 10 runs (248 atoms): 224 to 443 s each on 16 vCPUs (AMD EPYC, Intel Xeon)."]}